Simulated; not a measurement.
{"step": "PO* → O* + P*", "face": "IrSi(011)", "about": "Part of a survey of atoms and small clusters of C, B, Si and P, some with N or O, which a precursor or co-reactant might leave in the thermal atomic layer deposition of IrSi on itself. The slab was cut from the crystal at rev-vdW-DF2's lattice (a = 5.556, b = 3.295, c = 6.265 Å), and is 7.4 Å thick, with its lowest 50% of atoms held and Si outermost. In rev-vdW-DF2 it had the lowest surface energy, by only 1 to 3%, of 38 endings of 9 low-index faces that aren't polar, each in its smallest cell, at chemical potentials midway between those of the film's equilibria with its two neighbouring solids. In rev-vdW-DF2's tests of this slab with Cl, CO and an adatom, a finer k-mesh than the energies' moved an energy of adsorption by up to 0.03 eV (1.6%), and more held layers by 0.07 eV (4.1%), where the percentages are of those energies' mean size.", "method": "Plane-wave PAW DFT in our DFT code. rev-vdW-DF2 made the structures and vibrations, from starts that learned potentials proposed, and r²SCAN+rVV10, optB88-vdW and RPBE are single points on those structures. optB88-vdW is close kin to rev-vdW-DF2, so their agreement shows little, and RPBE has no dispersion, so it binds large fragments too weakly. A star marks what is adsorbed. Each fragment is alone in its cell on a clean face, where a film that grows is crowded and rough. Energies are electronic, with no zero-point energy unless they say so. The slab is Ir48Si48, with its lowest 48 atoms held, in a cell of 1.57 nm² by 22.5 Å, with a dipole correction. Its k-mesh is 2×2 shifted for structures and 2×2 shifted for energies, which are extrapolated from a Gaussian smearing of 0.2 eV. Each energy had a search for lower electronic states. rev-vdW-DF2's also tested for a magnet, and the other methods have spin only where it found one. Wavenumbers are with the slab held still, so by the reduced mass the stretch of a bond to one of its atoms is too low, by up to about half where that atom is much the lighter. Reactants and products are each at their lowest found, and apart, from runs that aren't among those timed here. Atoms count as bonded within 1.22 times the sum of their covalent radii plus 0.1 Å, and hollows of different stacking aren't told apart.", "search": "The learned potential PET-MAD began 18 scans and 40 guesses with the bonds half made, and refined the lowest, which it also tried at 24 other places. Another learned potential climbed from 32 copies of the lowest tops. DFT tried 3 of the lowest paths, and a lower one may exist. Moves between sites and conformers are taken to be faster than the step. One calculator jumped between all these structures, which is the likely cause of any warning on its trajectory's energy.", "known_errors": ["Against 15 barriers of small molecules on Ru, Rh, Ir and NiAl, derived from measurements (three are those of functionals that match molecular beams, one of them RPBE), the mean absolute error was 0.41 eV (46% of the mean size) in rev-vdW-DF2, 0.50 (55%) in r²SCAN+rVV10, 0.35 (39%) in optB88-vdW and 0.16 (18%) in RPBE. On average rev-vdW-DF2 put the 7 from the gas 0.56 eV (77%) too low, the 5 splittings on the surface 0.29 eV (31%) too low and the 3 recombinations 0.28 eV (22%) too high. In rev-vdW-DF2, 29 differences between them of over 0.2 eV (0.87 on average) were 58% off, and 86% had the right sign. So rev-vdW-DF2 missed our pass mark (0.2 eV and 25%, with differences under 50% off and 85% right in sign). RPBE met it. Trends between faces are barely tested. No measured case had a halogen, a precursor or a large ligand, or was on Mo or a silicide.", "No measured case had B, Si, P, a bare cluster or a C–C scission, and the error in an energy of formation grows with each atom.", "A random 162 steps were searched again on PET-MAD alone, about three times as hard and from another seed. In rev-vdW-DF2 its top was over 0.1 eV lower (about 14% of a typical barrier) in 24, and that much higher in 11. Only 10 of the lower ones were converged saddles that lead to the products, and those were at most 0.5 eV lower.", "As a test of the program alone, VASP made r²SCAN+rVV10 single points on the same structures for 1099 steps of smaller fragments without spin. Its barriers differed from our DFT code's by a mean 0.004 eV (0.6% of their mean size), and by at most 0.03."], "outcome": "The top is a saddle that was converged on DFT's forces, with a negative curvature along its mode. DFT relaxations from its two sides gave the structures before and after it. Those could stop at 0.05 eV/Å, so either may be a shelf and no true minimum.", "top_above_the_reactants_eV": {"rev-vdW-DF2": 1.33, "r²SCAN+rVV10": 1.48, "optB88-vdW": 1.33, "RPBE": 1.27, "range": "0.21 eV, 16% of their mean size (0.15 eV without RPBE)"}, "reaction_energy_eV": {"rev-vdW-DF2": 1.3, "r²SCAN+rVV10": 1.1, "optB88-vdW": 1.38, "RPBE": 1.22, "range": "0.28 eV, 22% of their mean size (0.28 eV without RPBE)", "signs": "agree"}, "rates": {"about": "By transition-state theory, at kT/h over the highest in free energy of the top and the two sides, with no tunnelling, diffusion or count of equivalent paths. Where two fragments meet, a constant is per site, and is to be multiplied by both coverages. The adsorbate's atoms vibrate harmonically on a rigid slab, with imaginary modes and those under 50 cm⁻¹ raised to that, which understates the entropy of what is loosely bound.", "°C": [200, 300, 400], "forward": {"rev-vdW-DF2_zero_point_change_to_the_top_eV": -0.03, "rev-vdW-DF2_prefactor_over_the_top_at_300_°C_per_s": "1.6e+13", "log10_rate_constant_per_s": {"rev-vdW-DF2": [-0.6, 1.8, 3.6], "r²SCAN+rVV10": [-2.3, 0.4, 2.4], "optB88-vdW": [-1.1, 1.5, 3.4], "RPBE": [0.0, 2.3, 4.0], "range": [2.3, 1.9, 1.6], "range_without_RPBE": [1.7, 1.4, 1.2]}}, "backward": {"rev-vdW-DF2_zero_point_change_to_the_top_eV": -0.01, "rev-vdW-DF2_prefactor_over_the_top_at_300_°C_per_s": "6.3e+12", "log10_rate_constant_per_s": {"rev-vdW-DF2": [12.6, 12.6, 12.7], "r²SCAN+rVV10": [8.8, 9.6, 10.1], "optB88-vdW": [13.0, 13.1, 13.1], "RPBE": [12.3, 12.4, 12.5], "range": [4.2, 3.5, 3.0], "range_without_RPBE": [4.2, 3.5, 3.0]}}}, "in_rev-vdW-DF2": {"apart": {"PO*": "O to 1 Si; P to 2 Ir and 1 Si", "O*": "O to 1 Ir and 1 Si", "P*": "P to 2 Ir and 2 Si"}, "along_the_path": {"before": {"eV_against_the_top_on_the_structures_mesh": -1.02, "parting_O1–P2_Å": 1.69, "bonded": "O to 1 Si; P to 2 Ir and 1 Si"}, "top": {"eV_against_the_top_on_the_structures_mesh": 0.0, "parting_O1–P2_Å": 2.73, "bonded": "O to 1 Si; P to 3 Ir and 1 Si"}, "after": {"eV_against_the_top_on_the_structures_mesh": -0.03, "parting_O1–P2_Å": 3.27, "bonded": "O to 1 Si; P to 3 Ir and 1 Si"}}, "at_the_top": {"bonds_to_the_slab_Å": {"O1–Si(s)": [1.57], "P2–Ir(s)": [2.29, 2.46, 2.61], "P2–Si(s)": [2.67]}, "bader_charge_e": -1.12, "bader_charges_e": {"O1": -1.34, "P2": 0.22}, "work_function_eV": {"clean": 4.95, "with_it": 5.42}, "d_band_centre_of_the_bonded_atoms_when_clean_eV": -2.12, "largest_move_of_a_slab_atom_Å": 0.38, "wavenumbers_cm-1": "105i 127 160 211 342 815", "structure_Å": "O1 0.00 0.00 1.90; P2 -2.30 1.04 0.86; Si(s) 0.33 -0.09 0.36; Si(s) -2.73 1.89 -1.64; Ir(s) -2.09 -0.46 -0.87; Ir(s) -0.58 2.13 -0.52; Ir(s) -4.54 0.76 -0.44"}}, "notes": ["In optB88-vdW the top lies below the reactants or the products, so the barrier is only the rise to the higher of those."], "run_times": ["a search for a fragment's poses with the learned potential PET-MAD (98 atoms): 110 s on 16 vCPUs (AMD EPYC).", "a search for a step's saddles with the learned potential PET-MAD (98 atoms): 798 s on 16 vCPUs (Intel Xeon).", "rev-vdW-DF2 search for a saddle and its ends in our DFT code, with the learned potential PET-MAD choosing the steps (98 atoms): 1,598 s on 16 vCPUs (Intel Xeon).", "rev-vdW-DF2 relaxation of a slab in our DFT code (96 atoms): 55 s on 16 vCPUs (AMD EPYC).", "rev-vdW-DF2 single point on a slab in our DFT code, with a search for lower electronic states, 3 runs (96 to 98 atoms): 24 to 241 s each on 16 vCPUs (AMD EPYC).", "r²SCAN+rVV10 single point on a slab in our DFT code, with a search for lower electronic states, 2 runs (96 to 98 atoms): 126 to 142 s each on 16 vCPUs (AMD EPYC).", "optB88-vdW single point on a slab in our DFT code, with a search for lower electronic states, 2 runs (96 to 98 atoms): 24 to 47 s each on 16 vCPUs (AMD EPYC).", "RPBE single point on a slab in our DFT code, with a search for lower electronic states, 2 runs (96 to 98 atoms): 22 to 40 s each on 16 vCPUs (AMD EPYC, Intel Xeon).", "searches for saddles and their ends with a learned potential, and not DFT (98 atoms): 20 s on one shared H100.", "rev-vdW-DF2 force constants of an adsorbate by finite differences in our DFT code (98 atoms): 305 s on 16 vCPUs (AMD EPYC)."]}